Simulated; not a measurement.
{"formula": "Rb2K2OI2", "space_group": "I4/mmm", "property": "point defect", "of": {"defect": "F on O's site"}, "method": {"name": "r²SCAN+rVV10 supercell at one k-point, searched from several starting structures in PBEsol, relaxed in VASP, given its energies by single points in our DFT code, corrected for its size, and set against HSE06's band edges", "program": "VASP 6.6.1 for the supercells' structures, with our DFT code for their energies, our DFT code for the band edges and the permittivity, and pydefect 0.10.1 for the correction", "known_error": "Twenty donors' levels were 0.15 eV from measured ones on average, but the seven deeper than 0.1 eV were 0.4 off and the worst 1.4; formation energies were 0.5 eV off for Schottky and Frenkel pairs, nearly all in halides, and a like calculation of neutral oxygen vacancies was 0.8 eV off. All those tests but the oxygen vacancies' had VASP's energies for the supercells, and not our DFT code's. The cells weren't relaxed again in our DFT code, which would usually change the energies only slightly."}, "notes": ["Charges from +1 to −1 were calculated, in a supercell of 56 atoms whose images lie 10.6 Å apart. There, at one mean-value k-point, away from Γ, VASP relaxed ten defect structures with PBEsol, and then, with r²SCAN+rVV10, the best at each charge that the defect held. A relaxation stops, often at its first step in the second functional, once it is predicted to gain under 4 meV more in the first or 8 meV in the second, and that gain is counted. One that runs out of steps may have up to 50 meV left. The size correction (after Kumagai and Oba) uses a static permittivity of 5.6 to 6.0 by axis.", "The remaining notes are on the crystal's structure and ground state.", "The gap in r²SCAN+rVV10 is typically 20 to 30% too narrow, by our tests."], "caution": "Some of these results are doubtful; see the notes after them.", "values": {"host_band_gap_eV": 2.44, "stable_charges": [1, 0], "further_charges_may_be_stable": true, "transition_levels": [{"charges": "+1/0", "above_valence_band_eV": 2.3, "below_conduction_band_eV": 0.14, "kind": "shallow donor"}], "formation_energy_with_fermi_level_at_valence_band_top_eV": {"+1": -1.62, "0": 0.68}, "formation_energy_with_fermi_level_in_mid_gap_eV": -0.4, "growth_for_these_energies": {"favours_the_defect": "most", "chemical_potentials_from_elements_at_0_K_eV": {"F": -5.93, "O": -3.86}, "in_equilibrium_with": ["elemental K", "solid KF from the Materials Project", "solid RbI from the Materials Project"]}}, "structure": {"cell": {"a": 5.289, "c": 17.948}, "sites": [["Rb", "4e", 0, 0, 0.1495], ["K", "4c", 0, 0.5, 0], ["O", "2a", 0, 0, 0], ["I", "4e", 0, 0, 0.3583]], "relaxed_in": "r²SCAN+rVV10", "starting_structure": "a calculated one, made by putting other elements into a structure from the Materials Project or the Crystallography Open Database and relaxing it with the learned potential PET-OMat"}, "ground_state": {"method": "r²SCAN+rVV10", "program": "our DFT code", "energy_above_hull_meV_per_atom": 0, "magnetic_order": "none"}, "notes_on_the_results": {"notes": ["Aligned by the mean electrostatic potential, HSE06's valence-band top lies 0.67 eV below r²SCAN+rVV10's, and its conduction-band bottom 0.19 eV above r²SCAN+rVV10's, whose gap is 1.58 eV with the supercell's settings. These values leave out spin–orbit coupling, which hardly changes the ground state's gap. Unless it is said below, a deep level stays put while those edges move, so its depth changes by that edge's shift.", "The formation energies and levels are from single points in our DFT code with r²SCAN+rVV10, at the same k-point, on the structures that VASP relaxed: the perfect cell's and the defect's at a charge of +1. The elements' energies are our DFT code's too, as the chemical potentials are. The structures, the spins, the orbitals that decide which states count and the band masses are VASP's. So are r²SCAN's own gap and band edges above. Any other structure's energy is VASP's, plus the two codes' difference at the nearest of those charges.", "The level (+1/0) is shallow: no deeper state of its electron was found by a search that began in PBEsol, and a hydrogen-like model with a calculated band mass of 0.35 free-electron masses binds it by roughly 0.14 eV.", "At a charge of +1, it has 4 K at 2.74 Å and 2 Rb at 2.86 to 2.91 Å, where O had 4 K at 2.64 Å and 2 Rb at 2.68 Å.", "At a charge of −1 the extra electrons spread widely from each of the search's usual starting structures that settled in PBEsol, whose conduction band lies too low. So four distorted starting structures were relaxed again at a k-point where that band lies 0.77 eV higher. None gave a settled structure with those electrons localised in the gap. A DX centre isn't ruled out.", "F₂, I₂ and O₂ are taken as no richer than at 1000 K and 1 bar, and all else is at 0 K. With the Fermi level less than 1.62 eV above the valence-band top its energy is below zero, so it would form until it had pushed the Fermi level back.", "Only the nearest neighbours are listed, so longer bonds may be left out. HSE06 often makes so wide a gap too narrow, by a few tenths of an eV or, in the widest, by over 2 eV, so levels may lie further from one edge or both than is given, and one just inside the true gap may be missed. The edges' error also passes into the formation energies of charged states, and of those with a shallow or localised carrier."]}, "run_times": {"this_property": ["Our DFT code, r²SCAN single point, 2 runs (7 atoms): 6 s (147 k-points) and 7 s (36 k-points) on 4 vCPUs.", "Our DFT code, r²SCAN single point with band energies, 3 runs (7 atoms): from 5 s (36 k-points, bands at 4 k-points) to 11 s (72 k-points, bands at 4 k-points) on 4 vCPUs, summing to 27 s.", "Our DFT code, HSE06 single point (7 atoms, 75 k-points): 34 s on 16 vCPUs (Intel Xeon).", "Our DFT code, r²SCAN DFPT Γ-point phonons, permittivity and Born charges with their ground state (7 atoms, 75 k-points, further k-points of its own for the field's response): 29 s on 16 vCPUs (Intel Xeon).", "pydefect, finite-size charge corrections, 10 runs: 1 to 3 s each on 4 vCPUs (AMD EPYC), summing to 21 s.", "Our DFT code, r²SCAN+rVV10 single point, 3 runs (56 atoms, 1 k-point): from 80 s (charged cell) to 2.7 min (spin-polarised) on 4 vCPUs (Intel Xeon), summing to 5.6 min.", "Our DFT code, r²SCAN+rVV10 single point with band energies (7 atoms, 72 k-points, bands at 4 k-points): 11 s on 4 vCPUs (Intel Xeon).", "Its runs, timed or not, include those on the perfect crystal, and any on an element, but not those behind its hull of competing phases."]}}